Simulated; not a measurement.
{"property": "capture of carriers at a defect's level", "host": "β-Ga₂O₃", "formula": "Ga2O3", "space_group": "C2/m", "defect": "Cl on a site of O next to Li on a site of Ga", "symbol": "Cl_O–Li_Ga", "level": "(+1/0)", "lies_on": "site 1 of Ga's 2 kinds (4 O at a mean 1.84 Å in the crystal) and site 1 of O's 3 kinds (3 Ga at a mean 1.91 Å in the crystal)", "series": ["Capture at the levels of Cl_O–Li_Ga in β-Ga₂O₃", "Capture at the (+1/0) level of Cl_O in β-Ga₂O₃, alone and with a neighbouring defect", "Capture at the (+1/0) level of Li_Ga in β-Ga₂O₃, alone and with a neighbouring defect"], "method": "Every value is calculated by DFT, and not measured, in our plane-wave PAW DFT code. Each is under its method's name: the screened hybrid HSE06; DD-r²SCAN, which is r²SCAN with a share of 1/ε∞ = 0.265 of unscreened exact exchange; the middle-range hybrid HISS; or plain r²SCAN, whose gap is too narrow. The cell has 170 sites, on r²SCAN's lattice, with one mean-value k-point and smooth cutoffs centred on 510 eV (HSE06 and HISS) and 540 eV (DD-r²SCAN and r²SCAN). Each charge's start came from a search of many sites, shapes and spins in r²SCAN and HSE06, on an earlier build. HSE06 relaxed those starts. To find two states that a downhill path joins, one charge's structure is then given the other charge and relaxed. Each method relaxed both states at those spins, and followed each along the line through the minima, with closed shells kept unpolarised. Lower electronic states were searched for at both minima's structures, and not at the other points. The points take a looser SCF tolerance than the default, which moved a test's energy by under 0.2 meV. Where the carrier leaves its orbital on the defect, the difference of the two curves is extended as a straight line. Levels have Kumagai and Oba's correction (Phys. Rev. B 89, 195205), and count from that method's own band edges. The ions beyond the cell are added, as a second vibration that a point charge displaces, to the relaxation energies, Huang–Rhys factors, light, barriers and cross-sections. Cross-sections follow Alkauskas, Yan and Van de Walle (Phys. Rev. B 90, 075202), on each method's anharmonic curves. All take HSE06's electron–phonon coupling with the bands within 26 meV of the edge, uncorrected for the cell's charge, and a point charge's Sommerfeld factor at HSE06's harmonic mean mass. That analysis is by our own code. There is no spin–orbit coupling, dispersion term, vibrational entropy or narrowing of the gap by vibrations.", "lab_check": {"result": "This kind missed most of the marks that were set before it was compared with measurements. Only its levels passed. The figures are HSE06's, mostly for Si, Ge and GaN, and no gate oxide or silicon nitride was checked.", "levels": "Passed in HSE06 and DD-r²SCAN, and missed in the other two. 55 of 57 were found, and missed by 0.13 eV on average (10% of the gap), and by up to 0.67. DD-r²SCAN's missed by 0.13, HISS's by 0.18 and r²SCAN's by 0.28. Differences within a host missed by 0.14 eV, which is 90% of their mean size, though those over 0.2 eV had the right sign in 93% of pairs. The only three in oxides (Ga₂O₃ and ZnO) were all about 0.4 eV too shallow (34 to 71% of their depth). HSE06's gaps of GaN and AlN are 8% too narrow, and the other hybrids' 5 to 16% too wide. Oxides' gaps may be further off.", "relaxation_energies": "Missed. 20 were too large by 0.17 eV on average (53% of the measured mean), as an offset and not a factor, and the other hybrids' were larger still. In GaN about 0.07 eV of that comes from how the measured ones are defined. Changes within a host were good to 28%, and those over 0.1 eV had the right sign in 96% of pairs. Ten phonon energies were 37% too low, largely as they leave out the ions beyond the cell.", "light": "Missed. All 16 energies were too low, by 0.45 eV on average (17%; DD-r²SCAN's missed by 12% and HISS's by 11%) and by up to 1.3 in ZnO, though changes over 0.2 eV within a host all had the right sign. Ten widths in GaN were within 11% on average, but their order was unreliable.", "cross_sections": "Missed badly. 30 of 44 got a value. The 16 that release under three times their relaxation energy were off by a median factor of 10, and by up to 10⁵. The other 14 were off by a median factor of about 6,000, and by up to 10¹⁰ or more, nearly all too low, as were all 7 at attractive centres.", "barriers": "Missed. The cross-sections' own had a value for only 11, which missed by 0.02 eV on average, or as much as their size. Of the 16 classical barriers on the curves, 8 were under 0.1 eV, and the rest were 0.12 to 2.3 eV. So a high barrier or a small cross-section here doesn't show that the real capture is slow."}, "known_error": "A random sample, of 69 levels of 25 defects, was repeated in HSE06 in a cell about twice as large, at one k-point. In gaps over 2 eV the levels moved by 0.3% of the gap on average, the relaxation energies by 1.5% of their mean and the barriers by 5% of theirs. In narrower gaps those were 1.3%, 7% and 27%, the last mostly in a few cases. Cross-sections typically moved under twofold, but at worst by over 10⁵ (in Ge). By the later, fuller set of those repeats, about one in nine distances between the minima, and one in seven Huang–Rhys factors, moved by 10% or more. Searching 26 crossings in all coordinates changed their barriers by about 20% of their mean, and lowered 5 by over 0.1 eV. In a small cell, VASP's HSE06 repeated 172 sums of the two relaxation energies to 0.3% of their mean in the wider gaps, and to 0.5% in the narrower. In one more it ended in another electronic state, and was 55% higher. A barrier that rests on an extended curve is rough. Searching 61 defects again, with three times the random moves, found a lower state at 7 of their 183 stable charges (4%).", "definitions": "Q is the mass-weighted distance along the straight line from the higher charge's minimum (x = 0) to the lower's (x = 1). A charge's relaxation energy is its energy at the other's structure above its own minimum. Its phonon energy is from the cell's curvature along Q about that minimum, and its Huang–Rhys factor counts the phonons in its relaxation. A barrier on the curves is the least classical energy at which the two states meet, with the carrier at its band's edge. Tunnelling or a crossing off the line can make a real activation energy far lower, and a repulsive centre's field adds to it. Marcus's is (released − λ)²/4λ, for the mean relaxation energy λ, where the two are within twofold. A capture is inverted if it releases more than the final charge's relaxation energy. Light's energies are vertical ones, between the level and that band's edge. They're given where they lie in the gap and both charges keep the carrier on the defect, and don't show that it glows. A width is at half height, for a Gaussian. It takes one vibration along the line for all those in the cell, and so is narrower than they would give wherever soft and stiff ones both take part. A cross-section is for direct capture by many phonons alone, into one final structure, and is the coefficient over √(3kT/m), with the density-of-states mass. It leaves out capture through excited or hydrogen-like states, other vibrations, Auger capture and light, so a real one can be far larger. The carrier is taken to be in its band, though many oxides trap holes by themselves. A host's atom between the sites, with an empty site beside it, has sometimes just swung aside by about 1 Å, with its bonds whole. A small v is a vacancy.", "notes_with_values_in_HSE06_unless_they_name_another_method": ["In this host HSE06 traps a hole with no defect, about 0.24 eV from its band's edge. So a defect binds one only by as much as its level is deeper than that.", "Some of these results are doubtful; see the notes after them."], "band_gap_eV": {"HSE06": 4.21, "DD-r²SCAN": 5.54, "HISS": 5.39, "r²SCAN": 3.02}, "level_above_valence_band_eV": {"HSE06": 1.04, "DD-r²SCAN": 1.82, "HISS": 1.63, "r²SCAN": 0.31}, "distance_between_the_minima_u½Å": {"HSE06": 2.33, "DD-r²SCAN": 2.38, "HISS": 2.43, "r²SCAN": 2.09}, "longest_move_of_an_atom_Å": {"HSE06": 0.23, "DD-r²SCAN": 0.2, "HISS": 0.18, "r²SCAN": 0.22}, "part_of_each_relaxation_energy_from_ions_beyond_the_cell_eV": 0.3, "states": [{"charge": 1, "net_spin_μB": 2, "structure_in_HSE06": "One Cl lies 0.34 Å from a 3-fold site of O, with 1 Li at 2.25 Å, 2 Ga at 2.35 Å and 8 O at 2.93 to 3.04 Å. One Li lies 0.67 Å from a 4-fold site of Ga, with 3 O at 1.78 to 1.84 Å and 1 Cl at 2.25 Å. Those two atoms are 2.25 Å apart.", "relaxation_is_a_rough_one_from_an_extended_curve_in": "r²SCAN", "relaxation_energy_eV": {"HSE06": 1.09, "DD-r²SCAN": 1.27, "HISS": 1.33, "r²SCAN": 0.76}, "phonon_energy_meV": {"HSE06": 37, "DD-r²SCAN": 38, "HISS": 37, "r²SCAN": 34}, "Huang_Rhys_factor": {"HSE06": 25.0, "DD-r²SCAN": 30.0, "HISS": 31.0, "r²SCAN": 17.0}}, {"charge": 0, "net_spin_μB": 1, "structure_in_HSE06": "One Cl lies 0.33 Å from a 3-fold site of O, with 1 Li at 2.27 Å, 2 Ga at 2.33 to 2.35 Å and 7 O at 2.91 to 3.01 Å. One Li lies 0.65 Å from a 4-fold site of Ga, with 3 O at 1.78 to 1.88 Å and 1 Cl at 2.27 Å. Those two atoms are 2.27 Å apart.", "relaxation_energy_eV": {"HSE06": 1.28, "DD-r²SCAN": 1.44, "HISS": 1.49, "r²SCAN": 0.84}, "phonon_energy_meV": {"HSE06": 41, "DD-r²SCAN": 43, "HISS": 43, "r²SCAN": 40}, "Huang_Rhys_factor": {"HSE06": 27.0, "DD-r²SCAN": 30.0, "HISS": 31.0, "r²SCAN": 17.0}}], "electron_capture": {"reaction": "Cl_O–Li_Ga(+1) + e⁻ → Cl_O–Li_Ga(0)", "centre": "attractive", "energy_released_eV": {"HSE06": 3.17, "DD-r²SCAN": 3.72, "HISS": 3.76, "r²SCAN": 2.71}, "barrier_rests_on_an_extended_curve_in": "HSE06, DD-r²SCAN, HISS and r²SCAN", "Marcus's_barrier_eV": {"HSE06": 0.83, "DD-r²SCAN": 1.04, "HISS": 0.98, "r²SCAN": 1.14}, "emitted_light_eV": {"HSE06": 1.89, "DD-r²SCAN": 2.29, "HISS": 2.28, "r²SCAN": 1.87}, "its_width_at_0_K_eV": {"DD-r²SCAN": 0.63, "HISS": 0.63, "r²SCAN": 0.45}, "absorbed_light_that_frees_the_carrier_eV": {"DD-r²SCAN": 4.99, "HISS": 5.1}, "doubts_on_the_cross_section": "An attractive centre often captures much faster through its hydrogen-like states.", "direct_multiphonon_cross_section_at_300_K_cm²": {"HSE06": 1.6e-21, "DD-r²SCAN": 4.4e-24, "HISS": 6.3e-24, "r²SCAN": "under 1e-24"}, "its_range_among_the_hybrids_in_decades": 2.6, "in_HSE06": {"coupling_eV_per_u½Å": 0.0052, "coupling_taken_at": "Cl_O–Li_Ga(0)", "Sommerfeld_factor_at_300_K": 7.7, "coefficient_at_300_K_cm³_per_s": 3.5e-14, "cross_section_cm²": {"150 K": 2e-22, "450 K": 1.4e-20}, "its_activation_energy_near_300_K_eV": 0.12}}, "hole_capture": {"reaction": "Cl_O–Li_Ga(0) + h⁺ → Cl_O–Li_Ga(+1)", "centre": "neutral", "energy_released_eV": {"HSE06": 1.04, "DD-r²SCAN": 1.82, "HISS": 1.63, "r²SCAN": 0.31}, "barrier_rests_on_an_extended_curve_in": "DD-r²SCAN, HISS and r²SCAN", "barrier_on_the_curves_eV": {"HSE06": 0.0, "DD-r²SCAN": 0.07, "HISS": 0.02, "r²SCAN": 0.08}, "Marcus's_barrier_eV": {"HSE06": 0.0, "DD-r²SCAN": 0.04, "HISS": 0.01, "r²SCAN": 0.07}, "emitted_light_eV": {"DD-r²SCAN": 0.55, "HISS": 0.29}, "absorbed_light_that_frees_the_carrier_eV": {"HSE06": 2.32, "DD-r²SCAN": 3.25, "HISS": 3.11, "r²SCAN": 1.16}, "no_cross_section": "No usable electron–phonon coupling was obtained."}, "agreement_between_methods": {"the_level_lies": {"in the gap's lower half": "HSE06, DD-r²SCAN, HISS and r²SCAN"}, "the_lower_barrier_on_the_curves_is": {"the hole's": "HSE06, DD-r²SCAN, HISS and r²SCAN"}, "the_electron's_capture_is": {"inverted": "HSE06, DD-r²SCAN, HISS and r²SCAN"}, "the_hole's_capture_is": {"not inverted": "HSE06 and r²SCAN", "inverted": "DD-r²SCAN and HISS"}, "range_of_λ_among_the_hybrids_as_percent_of_its_mean": 17}, "atoms_in_HSE06": {"orbital_that_takes_the_carrier": "By Löwdin's projections at x = 0.5 and one k-point, which can make like atoms differ, it has 69% on O2 (mostly p) and 14% on O5 (mostly p), and 1% on the half of the atoms that is furthest from the defect.", "bonds_and_near_distances_that_change_most_Å_from_+1_to_0": ["O2–O5 2.43 → 2.80", "Ga5–O2 1.990 → 1.829", "Ga4–O2 1.895 → 1.781", "Ga3–O5 2.039 → 1.970", "O2–Li1 1.843 → 1.777", "Ga5–O6 2.073 → 2.139", "Ga5–O7 1.944 → 2.006"], "columns": "atom | place at x = 0, in Å from the defect's middle | move to x = 1, in Å | moments at x = 0 and 1, in μB | Bader charges likewise", "nearest_atoms": ["Cl1 | 0.37 0.00 1.06 | 0.03 0.01 0.03 | 0.02 0.01 | -0.66 -0.66", "Li1 | -0.37 0.00 -1.06 | -0.04 -0.10 0.04 | 0.01 0.00 | 0.88 0.88", "O1 | 1.23 -0.01 -1.85 | -0.02 0.00 0.00 | 0.00 0.00 | -1.37 -1.37", "O2 | -1.26 -1.60 -0.88 | -0.07 0.01 0.13 | 0.74 0.00 | -0.85 -1.38", "O3 | -1.27 1.60 -0.88 | 0.01 -0.02 0.01 | 0.74 0.75 | -0.86 -0.84", "Ga1 | -0.17 -1.64 2.66 | -0.01 -0.01 -0.02 | 0.00 0.00 | 2.02 2.01", "Ga2 | -0.18 1.64 2.66 | 0.01 0.00 0.00 | 0.00 0.00 | 2.01 2.01", "O4 | -0.71 1.51 -3.24 | 0.01 0.01 -0.02 | 0.16 0.15 | -1.25 -1.26", "O5 | -0.71 -1.51 -3.25 | 0.06 0.01 -0.22 | 0.16 0.00 | -1.25 -1.34", "O6 | -3.04 0.00 -2.43 | 0.02 0.03 -0.01 | 0.00 0.00 | -1.35 -1.35", "Ga3 | 1.32 -1.49 -3.11 | -0.04 0.00 -0.01 | 0.00 0.00 | 2.05 2.04", "Ga4 | -0.18 -3.08 -0.40 | -0.11 0.09 -0.01 | 0.01 0.00 | 1.98 1.98", "Ga5 | -3.25 -1.53 -1.05 | 0.10 -0.01 0.05 | 0.01 0.00 | 2.05 2.04", "O7 | -5.08 -1.51 -1.71 | 0.05 0.00 0.00 | 0.00 0.00 | -1.35 -1.34"]}, "curves_in_HSE06": {"columns": "x | Q in u½Å | the cell's energy in eV above its own minimum, of Cl_O–Li_Ga(+1) | of Cl_O–Li_Ga(0). Brackets mark a point that the curve leaves out, as one charge's electrons are changing their state there or before it, and a dash one that wasn't obtained.", "points": ["-1.62 | -3.76 | 2.626 | –", "-1.21 | -2.82 | 1.418 | –", "-0.81 | -1.88 | 0.611 | –", "-0.40 | -0.93 | 0.146 | (1.294)", "0.00 | 0.00 | 0.000 | (0.982)", "0.25 | 0.58 | 0.054 | 0.608", "0.50 | 1.16 | 0.213 | 0.272", "0.75 | 1.74 | 0.468 | 0.069", "1.00 | 2.33 | 0.796 | 0.000", "1.36 | 3.16 | (1.235) | 0.145", "1.73 | 4.02 | – | 0.609", "2.09 | 4.87 | – | 1.411", "2.47 | 5.74 | – | 2.615"]}, "host_crystal": {"primitive_cell_Å": ["0.0000 3.0398 0.0000", "-1.3888 0.0000 5.6410", "6.1283 -1.5199 0.0022"], "supercell_matrix": [[-2, -2, -1], [-4, 1, 0], [1, -1, -2]], "nearest_image_Å": 12.6, "means_over_directions_in_r²SCAN": {"optical_permittivity": 3.78, "static_permittivity": 11.0, "mean_longitudinal_optical_phonon_meV": 80}, "masses_of_one_band_and_valley_in_HSE06": {"electron": {"density_of_states": 0.27, "harmonic_mean": 0.27}, "hole": {"density_of_states": 3.7, "harmonic_mean": 3.6}}}, "notes_on_the_results": {"notes_with_values_in_HSE06_unless_they_name_another_method": ["In HSE06 and r²SCAN the carrier changes its orbital on the defect between the minima. The curves keep to one orbital, so barriers beyond that change are less sure."]}, "run_times": ["HSE06 relaxation and search for lower electronic states in our DFT code, 3 runs (170 atoms): 28 to 40 s each on one H100.", "HSE06 in our DFT code: both charges' relaxations, the points of both curves, and the searches for lower electronic states (170 atoms): 239 s on one H100.", "HSE06 relaxation of the perfect supercell, and band edges in the primitive cell, in our DFT code (170 atoms): 19 s on one H200.", "HSE06 electron–phonon couplings with the band edges in our DFT code (170 atoms): 187 s on one H100.", "DD-r²SCAN in our DFT code: both charges' relaxations, the points of both curves, and the searches for lower electronic states (170 atoms): 330 s on one H100.", "DD-r²SCAN relaxation of the perfect supercell, and band edges in the primitive cell, in our DFT code (170 atoms): 17 s on one H200.", "HISS in our DFT code: both charges' relaxations, the points of both curves, and the searches for lower electronic states (170 atoms): 344 s on one H100.", "HISS relaxation of the perfect supercell, and band edges in the primitive cell, in our DFT code (170 atoms): 51 s on one H200.", "r²SCAN in our DFT code: both charges' relaxations, the points of both curves, and the searches for lower electronic states (170 atoms): 2,207 s on 32 vCPUs (Intel Xeon 6975P-C).", "r²SCAN relaxation of the perfect supercell, and band edges in the primitive cell, in our DFT code (170 atoms): 20 s on 32 vCPUs (AMD EPYC)."]}